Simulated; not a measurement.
{"material": "amorphous SiO₂/largely crystalline HfO₂ with an oxide layer of 75% Nb and 25% Sn", "family": "dipole layers between amorphous silica and largely crystalline hafnia", "design": {"dopant": "Nb", "codopant": "Sn", "share": 25}, "added_cations_1e14_per_cm2": {"Nb": 5.44, "Sn": 1.81}, "method": "Learned potentials made this structure. NEP89 quenched the two films, and PET-MAD relaxed them, and then, with every mass set to 25 u, melted the middle of the stack at 5000 K, held it at 3200 K for 4.5 ps, cooled it to 1400 K in 9 ps and then to 100 K, and relaxed it. r²SCAN at 500 eV (PAW, Γ point, dipole correction) then relaxed it for up to 12 steps, towards 0.12 eV/Å. Atoms tagged 0 stayed where the potentials put them, and those tagged 2 moved as one body. The undoped stacks' and crystalline oxides' values were calculated beforehand in the DFT code, with the same PAW files. A threshold shift is the vacuum step of a blank, which is the same stack with a layer of HfO₂, less this stack's.", "check_against_measurements": "This method missed its check: for six elements, differences between mean shifts were 0.32 V off, where 0.25 was allowed and predicting no change gives 0.44. That supports a large change's direction, and not its size. The other quantities are unchecked. No measured shift was compared for Nb. No measured shift was compared for Sn.", "limits": "There is no silicon channel, gate metal or fixed charge, and the layer was put at the interface by hand. The potentials have no explicit long-range electrostatics. PET-MAD's energies favour large dipoles more than r²SCAN's do, so it probably exaggerates differences between layers. The slab's free faces can set its gap. The melt's height is fixed by an assumed volume for each oxide, which the added thickness mostly repeats.", "note": "This is one small glass. Its step scatters from glass to glass by 0.6 to 1.2 V, depending on the layer, so only the mean of many is a prediction. A state's shares are as the DFT code divides it among the atoms, and another division would give other shares.", "zero_of_the_shifts": "The blank only adds HfO₂ to HfO₂, which should shift nothing, yet its vacuum step lies 0.26 ± 0.05 V from that of the stack with no layer, for an unknown cause. So the zero of these shifts is unsure by about that much, and those from the blank were mostly more negative than the measured ones. This layer's mean shift is negative from the blank and positive from the stack with no layer, so the calculation doesn't show which way it moves a threshold.", "threshold_shift_of_all_cells_V": {"mean": -0.261, "standard_error": 0.077, "cells": 123, "mean_from_the_stack_with_no_layer": 0.012}, "r2SCAN": {"vacuum_step_hafnia_less_silica_eV": -0.608, "slab_gap_eV": 2.959, "highest_filled_state_shares": {"Si": 0.0, "O": 0.96, "Hf": 0.04, "Sn": 0.0, "Nb": 0.0}, "lowest_empty_state_shares": {"Si": 0.01, "O": 0.33, "Hf": 0.02, "Sn": 0.0, "Nb": 0.65}, "threshold_shift_V": -1.233, "largest_force_left_eV_per_angstrom": 0.085, "dopants": {"Nb": {"effective_coordination_number": 4.73, "oxygen_bond_angstrom": 1.916, "share_of_its_oxygens_on_Si": 0.19, "share_of_its_oxygens_on_Hf": 0.43}, "Sn": {"effective_coordination_number": 5.21, "oxygen_bond_angstrom": 2.046, "share_of_its_oxygens_on_Si": 0.09, "share_of_its_oxygens_on_Hf": 0.73}}, "Si_O_Si_bridges": 45, "oxygens_on_one_Si": 6, "O_O_bonds": 0}, "structure_from_the_learned_potentials": {"cell_angstrom": [10.5, 10.5, 30.0], "elements": "Si O O O O Si Si O O O Si O Si O O Si Si O Si Si O O O O O O O Si O O Si O O O O O O O Si O Si Si O O Si O Si O O O O Si O O O O Si O O O Si O O Si O O Si O O Si Si Si O O O O Hf O O Hf Hf O O O O O Hf O O O O O Hf O O O Hf O O O O O O Hf O O Hf Hf Hf O O O O O Hf O O Hf Hf Hf O O Hf O O Hf O O O O Hf Hf O O Hf O Hf O Hf Hf O Hf Hf O O Sn Nb O O O O O O O O O O Nb Nb O O O O Nb Nb O O Sn O O Nb", "tags": "111110100100100011010101010011010011110010011010100100100001111001011011112111211211121112121122212211112122121221111112222221212122112222122222111111111111111111111111111", "positions_angstrom": [[3.428, 4.232, 15.528], [6.78, 7.636, 12.37], [1.947, 8.688, 11.631], [8.47, 9.485, 12.753], [4.379, 3.009, 15.898], [1.683, 9.349, 6.069], [9.244, 6.732, 9.778], [3.358, 4.165, 8.665], [4.925, 0.256, 5.827], [8.724, 7.9, 10.758], [9.61, 0.079, 6.254], [5.833, 0.377, 8.294], [3.507, 2.069, 11.67], [0.012, 7.313, 8.946], [5.95, 8.423, 5.497], [5.747, 9.278, 8.564], [8.18, 1.97, 10.133], [2.253, 6.132, 12.416], [7.364, 8.308, 6.342], [6.315, 1.246, 12.079], [2.105, 6.207, 7.913], [0.326, 4.255, 12.58], [8.967, 1.576, 6.076], [7.82, 1.34, 12.796], [4.511, 8.769, 7.618], [5.564, 8.729, 10.08], [7.072, 8.589, 7.925], [4.584, 9.181, 6.024], [8.862, 0.554, 10.549], [2.668, 0.724, 12.057], [1.116, 0.447, 8.374], [4.938, 2.027, 12.459], [8.209, 4.13, 6.766], [3.106, 8.949, 5.346], [8.2, 4.705, 12.941], [5.475, 0.739, 16.047], [6.632, 1.877, 10.606], [5.844, 10.18, 12.128], [8.014, 2.541, 6.998], [8.266, 6.064, 8.666], [8.428, 7.944, 12.373], [0.682, 6.831, 7.541], [0.907, 7.991, 6.463], [0.155, 0.241, 12.345], [5.675, 8.646, 11.699], [1.533, 2.036, 8.359], [9.019, 0.337, 12.157], [8.243, 2.182, 8.57], [1.585, 4.854, 10.276], [2.145, 10.183, 7.381], [6.48, 2.259, 6.59], [1.482, 10.276, 11.487], [10.131, 0.107, 7.811], [10.202, 5.732, 6.885], [3.244, 4.975, 16.973], [7.892, 6.78, 6.172], [8.597, 5.654, 7.116], [3.987, 2.076, 7.399], [8.492, 9.428, 5.934], [9.58, 5.58, 10.823], [1.748, 4.656, 11.884], [3.346, 6.717, 10.127], [9.015, 3.099, 10.94], [5.31, 1.259, 7.031], [0.48, 10.253, 5.375], [3.592, 2.02, 10.044], [3.064, 2.584, 8.597], [1.241, 10.454, 9.903], [4.329, 7.813, 12.326], [2.675, 5.5, 9.232], [2.894, 7.364, 11.571], [9.346, 4.385, 11.854], [0.315, 7.895, 20.642], [4.098, 7.285, 16.119], [1.959, 9.253, 22.84], [8.971, 5.528, 19.046], [7.087, 9.313, 19.4], [7.015, 9.289, 17.228], [8.958, 9.253, 22.839], [2.276, 6.906, 17.175], [2.013, 6.816, 20.597], [3.71, 8.927, 24.653], [2.184, 8.129, 18.894], [5.597, 2.849, 18.381], [10.37, 0.022, 20.759], [1.955, 1.28, 22.639], [0.166, 4.116, 19.342], [0.233, 2.602, 20.8], [3.649, 5.347, 20.89], [5.458, 4.001, 22.839], [8.195, 0.476, 18.817], [8.959, 4.005, 22.842], [5.467, 6.719, 20.528], [7.188, 7.86, 20.824], [3.708, 1.234, 24.593], [0.207, 6.486, 24.603], [3.71, 10.366, 23.122], [7.121, 2.722, 20.6], [7.209, 6.485, 24.598], [1.96, 4.004, 22.837], [0.274, 5.378, 20.982], [1.961, 3.097, 19.016], [3.804, 0.204, 21.07], [5.512, 1.52, 20.518], [0.211, 3.675, 24.652], [7.183, 0.126, 21.044], [5.458, 7.78, 24.229], [0.208, 10.368, 23.123], [7.316, 4.228, 19.167], [7.207, 3.675, 24.654], [7.885, 1.562, 16.289], [0.208, 8.928, 24.652], [8.956, 1.281, 22.642], [5.476, 5.329, 19.032], [3.677, 4.246, 19.092], [5.398, 8.844, 14.65], [9.408, 3.413, 14.919], [8.927, 1.498, 20.473], [8.998, 6.887, 20.511], [8.958, 7.781, 24.229], [8.96, 6.532, 22.645], [3.71, 6.484, 24.601], [5.458, 2.529, 24.228], [5.456, 1.28, 22.642], [0.208, 1.234, 24.595], [3.762, 9.434, 19.44], [7.207, 8.926, 24.653], [8.951, 8.461, 19.062], [5.456, 6.528, 22.645], [1.986, 5.674, 18.892], [8.959, 2.529, 24.228], [1.958, 7.782, 24.232], [10.384, 0.152, 17.551], [7.215, 5.37, 20.952], [0.209, 5.12, 23.13], [5.46, 9.251, 22.836], [3.709, 5.118, 23.127], [7.209, 1.234, 24.599], [0.389, 9.334, 19.073], [7.209, 5.117, 23.127], [1.957, 6.532, 22.648], [1.959, 2.53, 24.224], [7.21, 10.368, 23.125], [3.708, 3.676, 24.652], [3.88, 2.72, 20.509], [10.008, 7.602, 15.365], [5.258, 9.496, 16.443], [4.062, 5.264, 14.417], [6.549, 3.241, 14.659], [1.998, 3.707, 14.967], [7.274, 4.146, 16.886], [3.648, 9.53, 17.305], [9.219, 5.803, 15.677], [9.016, 2.994, 19.024], [0.543, 8.0, 17.084], [9.051, 9.312, 15.492], [5.415, 0.154, 19.059], [5.004, 6.942, 14.518], [0.332, 4.476, 15.533], [5.395, 8.114, 19.001], [2.031, 0.131, 19.294], [9.429, 7.223, 13.395], [2.799, 3.455, 12.136], [6.126, 2.565, 16.519], [8.668, 0.034, 16.913], [0.333, 4.207, 17.262], [6.606, 6.21, 14.897], [2.039, 1.68, 20.539], [3.725, 7.924, 20.889], [1.225, 6.322, 15.389], [7.816, 4.531, 14.857]]}, "structure_after_r2SCAN": {"cell_angstrom": [10.5, 10.5, 30.0], "elements": "Si O O O O Si Si O O O Si O Si O O Si Si O Si Si O O O O O O O Si O O Si O O O O O O O Si O Si Si O O Si O Si O O O O Si O O O O Si O O O Si O O Si O O Si O O Si Si Si O O O O Hf O O Hf Hf O O O O O Hf O O O O O Hf O O O Hf O O O O O O Hf O O Hf Hf Hf O O O O O Hf O O Hf Hf Hf O O Hf O O Hf O O O O Hf Hf O O Hf O Hf O Hf Hf O Hf Hf O O Sn Nb O O O O O O O O O O Nb Nb O O O O Nb Nb O O Sn O O Nb", "tags": "111110100100100011010101010011010011110010011010100100100001111001011011112111211211121112121122212211112122121221111112222221212122112222122222111111111111111111111111111", "positions_angstrom": [[3.445, 4.107, 15.28], [6.752, 7.583, 12.353], [1.938, 8.678, 11.616], [8.479, 9.402, 12.744], [4.329, 2.827, 15.638], [1.683, 9.349, 6.069], [9.248, 6.709, 9.774], [3.358, 4.165, 8.665], [4.925, 0.256, 5.827], [8.685, 7.865, 10.731], [9.61, 0.079, 6.254], [5.833, 0.377, 8.294], [3.498, 2.049, 11.637], [0.012, 7.313, 8.946], [5.95, 8.423, 5.497], [5.747, 9.278, 8.564], [8.207, 1.927, 10.128], [2.244, 6.13, 12.384], [7.364, 8.308, 6.342], [6.32, 1.238, 12.073], [2.105, 6.207, 7.913], [0.327, 4.25, 12.562], [8.967, 1.576, 6.076], [7.838, 1.269, 12.762], [4.511, 8.769, 7.618], [5.571, 8.726, 10.071], [7.072, 8.589, 7.925], [4.584, 9.181, 6.024], [8.825, 0.47, 10.515], [2.639, 0.725, 12.041], [1.116, 0.447, 8.374], [4.92, 1.994, 12.421], [8.209, 4.13, 6.766], [3.106, 8.949, 5.346], [8.159, 4.536, 12.864], [5.113, 0.406, 16.073], [6.66, 1.9, 10.617], [5.85, 10.166, 12.114], [8.014, 2.541, 6.998], [8.266, 6.064, 8.666], [8.413, 7.867, 12.346], [0.682, 6.831, 7.541], [0.907, 7.991, 6.463], [0.134, 0.194, 12.318], [5.667, 8.637, 11.689], [1.533, 2.036, 8.359], [9.003, 0.257, 12.125], [8.243, 2.182, 8.57], [1.557, 4.874, 10.25], [2.145, 10.183, 7.381], [6.48, 2.259, 6.59], [1.469, 10.261, 11.475], [10.131, 0.107, 7.811], [10.202, 5.732, 6.885], [3.237, 4.818, 16.731], [7.892, 6.78, 6.172], [8.597, 5.654, 7.116], [3.987, 2.076, 7.399], [8.492, 9.428, 5.934], [9.564, 5.53, 10.792], [1.742, 4.656, 11.854], [3.352, 6.712, 10.109], [9.128, 3.01, 10.898], [5.31, 1.259, 7.031], [0.48, 10.253, 5.375], [3.604, 1.981, 10.016], [3.064, 2.584, 8.597], [1.241, 10.437, 9.89], [4.321, 7.804, 12.262], [2.675, 5.5, 9.232], [2.887, 7.361, 11.546], [9.343, 4.323, 11.817], [0.127, 7.523, 20.471], [4.35, 6.982, 15.964], [1.812, 8.879, 22.626], [8.849, 5.163, 18.818], [6.928, 8.94, 19.207], [6.852, 8.932, 17.051], [8.81, 8.879, 22.624], [2.323, 6.784, 17.015], [1.845, 6.44, 20.406], [3.562, 8.553, 24.439], [1.985, 7.799, 18.832], [5.53, 2.459, 18.156], [10.166, -0.357, 20.556], [1.807, 0.906, 22.424], [0.028, 3.746, 19.097], [0.113, 2.222, 20.554], [3.508, 4.988, 20.676], [5.311, 3.628, 22.625], [7.989, 0.138, 18.616], [8.812, 3.631, 22.628], [5.326, 6.347, 20.331], [7.038, 7.498, 20.624], [3.56, 0.86, 24.379], [0.06, 6.112, 24.389], [3.562, 9.992, 22.908], [6.985, 2.363, 20.393], [7.061, 6.111, 24.384], [1.812, 3.631, 22.623], [0.158, 4.996, 20.743], [1.854, 2.77, 18.816], [3.65, -0.122, 20.862], [5.385, 1.153, 20.283], [0.064, 3.301, 24.438], [7.009, -0.238, 20.825], [5.31, 7.407, 24.015], [0.06, 9.994, 22.909], [7.188, 3.858, 18.954], [7.06, 3.301, 24.44], [7.685, 1.16, 16.025], [0.06, 8.555, 24.438], [8.808, 0.907, 22.428], [5.356, 4.962, 18.829], [3.537, 3.955, 18.856], [5.413, 8.674, 14.539], [9.407, 3.117, 14.749], [8.782, 1.144, 20.27], [8.842, 6.516, 20.298], [8.81, 7.407, 24.015], [8.812, 6.158, 22.43], [3.562, 6.111, 24.387], [5.31, 2.156, 24.014], [5.308, 0.906, 22.428], [0.06, 0.861, 24.381], [3.579, 9.052, 19.307], [7.059, 8.552, 24.439], [8.786, 8.103, 18.834], [5.308, 6.154, 22.431], [1.937, 5.386, 18.642], [8.811, 2.156, 24.014], [1.81, 7.408, 24.018], [10.206, -0.147, 17.402], [7.091, 5.013, 20.73], [0.061, 4.746, 22.915], [5.312, 8.878, 22.622], [3.562, 4.745, 22.913], [7.062, 0.86, 24.385], [0.228, 8.983, 18.909], [7.061, 4.743, 22.913], [1.81, 6.158, 22.434], [1.811, 2.156, 24.01], [7.062, 9.994, 22.911], [3.561, 3.302, 24.438], [3.774, 2.381, 20.272], [9.99, 7.299, 15.256], [5.08, 9.093, 16.361], [4.133, 5.122, 14.184], [6.533, 2.903, 14.467], [2.03, 3.577, 14.694], [7.195, 3.796, 16.706], [3.349, 8.838, 17.121], [9.237, 5.489, 15.542], [8.89, 2.627, 18.802], [0.498, 7.748, 16.956], [8.916, 8.919, 15.394], [5.208, -0.246, 18.821], [5.177, 6.73, 14.325], [0.34, 4.21, 15.325], [5.226, 7.743, 18.8], [1.873, -0.199, 19.112], [9.428, 7.07, 13.283], [2.801, 3.455, 12.044], [5.981, 2.173, 16.288], [8.513, -0.315, 16.752], [0.353, 3.839, 17.035], [6.737, 5.964, 14.751], [1.946, 1.362, 20.335], [3.59, 7.562, 20.731], [1.235, 6.12, 15.257], [7.794, 4.188, 14.797]]}, "run_times": ["melt and quench of 2 cells with the learned potential PET-MAD, 64 runs (171 atoms): 3,361 to 6,929 s each on 4 vCPUs (AMD EPYC, Intel Xeon).", "r²SCAN relaxation, 128 runs (171 atoms): 155 to 892 s each on 16 vCPUs (AMD EPYC, Intel Xeon).", "HSE06 single point, 4 runs (171 atoms): 633 to 824 s each on 16 vCPUs (AMD EPYC, Intel Xeon)."]}